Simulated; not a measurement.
{"series": "β-Hydride elimination from OEt in MCl3(OEt), in the gas", "what_changes": "the central atom, M", "about": "These values are gathered from the members' own records, and the series may have further members that aren't given here. A pair of members is compared in the methods that have both. The methods disagree on it if two put it in opposite orders, each by more than any stated margin, and it's otherwise too close to tell if one is within that margin. Signs are counted likewise. A percentage is null where the mean size is within the margin. Agreement between methods doesn't show that they're right.", "quantities": [{"quantity": "the reaction's enthalpy at 298 K, in kJ/mol", "methods_and_checks": ["Single points, in Gaussian bases, on PBE0-D3(BJ) structures, with shared vibrational and spin–orbit terms. CCSD(T) is in a triple-zeta basis, with MP2's correction to quadruple zeta. A member may never have been made. The check that follows covers only the members that are marked as within it. On 16 measured enthalpies of reductive elimination (of H2, CH4, SiH4 or a halogen, mostly from groups 13 and 14), ωB97M-V is off by a mean of 11 kJ/mol (3.7%), and passes the marks that were set beforehand."], "members": [{"member": "TiCl3(OEt)", "ωB97M-V": 244.3, "PBE0-D3(BJ)": 261.2, "r²SCAN-D4": 266.3, "ωB97M(2)": 261.2, "CCSD(T)": 258.8}, {"member": "ZrCl3(OEt)", "ωB97M-V": 267.0, "PBE0-D3(BJ)": 275.2, "r²SCAN-D4": 274.2, "ωB97M(2)": 274.3, "CCSD(T)": 272.3}, {"member": "HfCl3(OEt)", "ωB97M-V": 262.8, "PBE0-D3(BJ)": 270.6, "r²SCAN-D4": 271.4, "ωB97M(2)": 270.3, "CCSD(T)": 277.5}, {"member": "GeCl3(OEt)", "ωB97M-V": 98.3, "PBE0-D3(BJ)": 102.3, "r²SCAN-D4": 102.5, "ωB97M(2)": 102.9, "CCSD(T)": 102.9}, {"member": "SnCl3(OEt)", "ωB97M-V": 80.7, "PBE0-D3(BJ)": 85.4, "r²SCAN-D4": 87.5, "ωB97M(2)": 84.9, "CCSD(T)": 85.1}], "agreement": {"margin": 4.0, "all methods": {"on_each_member's_sign": {"agree": 5, "disagree": 0}, "on_each_pair's_order": {"agree": 9, "disagree": 1}}, "PBE0-D3(BJ) against ωB97M-V": {"on_each_member's_sign": {"agree": 5, "disagree": 0}, "on_each_pair's_order": {"agree": 10, "disagree": 0}, "mean_difference": 8.32, "mean_absolute_difference_as_percent_of_the_mean_size": 4.4, "mean_absolute_difference_in_changes_between_members_as_percent_of_their_mean_size": 5.5}, "r²SCAN-D4 against ωB97M-V": {"on_each_member's_sign": {"agree": 5, "disagree": 0}, "on_each_pair's_order": {"agree": 9, "disagree": 0, "too_close_to_tell": 1}, "mean_difference": 9.76, "mean_absolute_difference_as_percent_of_the_mean_size": 5.1, "mean_absolute_difference_in_changes_between_members_as_percent_of_their_mean_size": 7.0}, "ωB97M(2) against ωB97M-V": {"on_each_member's_sign": {"agree": 5, "disagree": 0}, "on_each_pair's_order": {"agree": 9, "disagree": 0, "too_close_to_tell": 1}, "mean_difference": 8.1, "mean_absolute_difference_as_percent_of_the_mean_size": 4.2, "mean_absolute_difference_in_changes_between_members_as_percent_of_their_mean_size": 5.3}, "CCSD(T) against ωB97M-V": {"on_each_member's_sign": {"agree": 5, "disagree": 0}, "on_each_pair's_order": {"agree": 9, "disagree": 1}, "mean_difference": 8.7, "mean_absolute_difference_as_percent_of_the_mean_size": 4.6, "mean_absolute_difference_in_changes_between_members_as_percent_of_their_mean_size": 5.7}}}, {"quantity": "the saddle point's enthalpy over the separate reactants at 298 K, in kJ/mol", "methods_and_checks": ["Single points, in Gaussian bases, on PBE0-D3(BJ) structures, with shared vibrational and spin–orbit terms. CCSD(T) is in a triple-zeta basis, with MP2's correction to quadruple zeta. A member may never have been made. The check that follows covers only the members that are marked as within it. A check on 9 measured activation energies (of β-hydride elimination from alkyls of B, Al and Ga, and of the decay of SiH4, Si2H6 and GeH4) missed its marks, as only 5 gave a saddle in PBE0. With ωB97M-V added for such saddles, 9 of the same cases give one, and ωB97M-V is off by a mean of 10 kJ/mol (6.3%), and most on Si2H6, whose saddle lies under its products. Its changes between like molecules are 83% off, and too few are clear for a verdict."], "members": [{"member": "TiCl3(OEt)", "note": "In enthalpy the saddle lies below the separate products, so parting those takes more than this barrier.", "ωB97M-V": 220.5, "PBE0-D3(BJ)": 231.9, "r²SCAN-D4": 231.0, "ωB97M(2)": 233.6, "CCSD(T)": 231.5}, {"member": "ZrCl3(OEt)", "note": "In enthalpy the saddle lies below the separate products, so parting those takes more than this barrier.", "ωB97M-V": 209.1, "PBE0-D3(BJ)": 217.8, "r²SCAN-D4": 212.2, "ωB97M(2)": 216.7, "CCSD(T)": 216.9}, {"member": "HfCl3(OEt)", "note": "In enthalpy the saddle lies below the separate products, so parting those takes more than this barrier.", "ωB97M-V": 209.1, "PBE0-D3(BJ)": 217.5, "r²SCAN-D4": 213.5, "ωB97M(2)": 215.2, "CCSD(T)": 224.2}, {"member": "GeCl3(OEt)", "ωB97M-V": 275.0, "PBE0-D3(BJ)": 265.3, "r²SCAN-D4": 256.0, "ωB97M(2)": 283.2, "CCSD(T)": 286.7}, {"member": "SnCl3(OEt)", "ωB97M-V": 205.2, "PBE0-D3(BJ)": 196.5, "r²SCAN-D4": 186.9, "ωB97M(2)": 209.9, "CCSD(T)": 211.5}], "agreement": {"margin": 4.0, "all methods": {"on_each_member's_sign": {"agree": 5, "disagree": 0}, "on_each_pair's_order": {"agree": 7, "disagree": 0, "too_close_to_tell": 3}}, "PBE0-D3(BJ) against ωB97M-V": {"on_each_member's_sign": {"agree": 5, "disagree": 0}, "on_each_pair's_order": {"agree": 7, "disagree": 0, "too_close_to_tell": 3}, "mean_difference": 2.02, "mean_absolute_difference_as_percent_of_the_mean_size": 4.2, "mean_absolute_difference_in_changes_between_members_as_percent_of_their_mean_size": 39.5}, "r²SCAN-D4 against ωB97M-V": {"on_each_member's_sign": {"agree": 5, "disagree": 0}, "on_each_pair's_order": {"agree": 7, "disagree": 0, "too_close_to_tell": 3}, "mean_difference": -3.86, "mean_absolute_difference_as_percent_of_the_mean_size": 4.9, "mean_absolute_difference_in_changes_between_members_as_percent_of_their_mean_size": 54.1}, "ωB97M(2) against ωB97M-V": {"on_each_member's_sign": {"agree": 5, "disagree": 0}, "on_each_pair's_order": {"agree": 7, "disagree": 0, "too_close_to_tell": 3}, "mean_difference": 7.94, "mean_absolute_difference_as_percent_of_the_mean_size": 3.5, "mean_absolute_difference_in_changes_between_members_as_percent_of_their_mean_size": 12.5}, "CCSD(T) against ωB97M-V": {"on_each_member's_sign": {"agree": 5, "disagree": 0}, "on_each_pair's_order": {"agree": 7, "disagree": 0, "too_close_to_tell": 3}, "mean_difference": 10.4, "mean_absolute_difference_as_percent_of_the_mean_size": 4.6, "mean_absolute_difference_in_changes_between_members_as_percent_of_their_mean_size": 14.2}}}]}